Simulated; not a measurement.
{"formula": "Mo2O3(PO4)2", "space_group": "P2_1/m", "property": "Bader charges", "method": {"name": "r²SCAN, with Bader's analysis of the density", "program": "our DFT code", "known_error": "In our tests on over 100 crystals, our DFT code's and VASP's mean charges of an element differed by 0.01 e in the median, and by about 0.3 e at most, in perchlorates, where our DFT code's match a calculation with all the electrons."}, "notes": ["Sites are numbered by element in the order of the structure's list, and are given only where an element's atoms differ by 0.05 e or more.", "A Bader charge is not an oxidation state: in a salt it's usually smaller, and in an alloy it also counts how the atoms share the space.", "Our own script averages the atoms' charges, and gives any maximum of the density on a bond between two like atoms of a non-metal or metalloid to those atoms.", "The remaining notes are on the crystal's structure and ground state.", "The gap in r²SCAN is typically 20 to 30% too narrow, by our tests."], "caution": "The crystal's structure or ground state is in some doubt; see the notes after the results.", "values": {"mean_charges_e": {"Mo": 2.93, "P": 3.91, "O": -1.24}, "charges_of_unlike_sites_e": {"O1": -1.0, "O2": -0.68, "O3": -1.47, "O4": -1.45, "O5": -0.69, "O6": -1.4, "O7": -0.99, "O8": -1.49, "O9": -0.69, "O10": -1.38, "O11": -1.36, "O12": -1.34, "O13": -1.41, "O14": -1.5, "O15": -1.4}, "mean_basin_volumes_Å3": {"Mo": 8.7, "P": 2.7, "O": 15.6}}, "structure": {"cell": {"a": 7.844, "b": 12.548, "c": 8.545, "beta": 108.11}, "sites": [["Mo", "2e", 0.1895, 0.25, 0.6599], ["Mo", "2e", 0.7651, 0.25, 0.3183], ["Mo", "4f", 0.2323, 0.0009, 0.1524], ["P", "2e", 0.1733, 0.25, 0.2527], ["P", "2e", 0.6369, 0.25, 0.9134], ["P", "4f", 0.3166, 0.0078, 0.7636], ["O", "2a", 0, 0, 0], ["O", "2e", 0.1321, 0.25, 0.8321], ["O", "2e", 0.2603, 0.25, 0.4362], ["O", "2e", 0.4555, 0.25, 0.7802], ["O", "2e", 0.5943, 0.25, 0.395], ["O", "2e", 0.6102, 0.25, 0.0849], ["O", "2e", 0.9564, 0.25, 0.5148], ["O", "2e", 0.9715, 0.25, 0.2013], ["O", "4f", 0.1784, 0.5241, 0.3226], ["O", "4f", 0.2155, 0.5963, 0.6963], ["O", "4f", 0.2161, 0.0971, 0.6453], ["O", "4f", 0.2372, 0.1524, 0.1711], ["O", "4f", 0.2571, 0.6512, 0.1048], ["O", "4f", 0.3173, 0.0296, 0.9358], ["O", "4f", 0.4951, -0.0003, 0.256]], "relaxed_in": "r²SCAN", "starting_structure": "a calculated one from the Materials Project"}, "ground_state": {"method": "r²SCAN", "program": "our DFT code", "energy_above_hull_meV_per_atom": 9, "magnetic_order": "none"}, "notes_on_the_results": {"notes": ["The basins leave out 3% of the cell, where the density is under 0.001 electrons per bohr³.", "The remaining notes are on the crystal's structure and ground state.", "The crystal lies 9 meV per atom above another structure of this formula, one built by analogy with a form of W₂P₂O₁₁, in space group Pnma."]}, "run_times": {"this_property": ["Our DFT code, r²SCAN single point with Bader charges (60 atoms, 48 k-points): 89 s on 16 vCPUs (Intel Xeon)."]}}